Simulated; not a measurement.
{"material": "amorphous Sr₀.₇Tb₀.₃O₁.₁₅ on 4H-SiC", "family": "amorphous insulators on GaN and silicon carbide", "design": {"channel": "4H-SiC", "host": "Sr", "guest": "Tb", "share": 0.3, "nitrogen": 0}, "what": "one periodic stack of amorphous Sr₀.₇Tb₀.₃O₁.₁₅ and 4H-SiC(0001), with two interfaces", "formula": "Sr28Tb12C120H24O58Si120", "method": "Quenched from the melt with the learned potential PET-MAD, and partly relaxed in r²SCAN (our DFT code) with the channel's inner planes held. The barriers use this stack's line-up, HSE06 edges for the channel, and dielectric-dependent PBE0 edges for the vibrating glass. The channel is two mirrored halves, whose backs are capped with hydrogen and face each other across a gap.", "check_against_measurements": {"summary": "Barriers for holes were compared with 18 photoemission values from three groups, mostly of simple oxides on GaN. A change of insulator within one group's values was 0.63 eV off, against 1.03 eV for predicting no change, but among the metal oxides alone it was hardly better than predicting no change. Barriers for electrons failed the same check (1.6 eV off, no better than no change), and oxynitrides, the interface's own dipole and the other properties are unchecked.", "properties": {"barrier for holes": {"bar": "missed, with an error in a change of 0.63 eV, where 0.5 was allowed and predicting no change gives 1.03", "least_change_taken_as_resolved": "0.65 eV"}}, "failed": {"barrier for electrons": "an error in a change of 1.63 eV, against a bar of 0.50 and 1.60 for predicting no change"}}, "known_limit": "Against 12 measured cases on GaN and SiC, ten of this method's conduction edges were within about 0.8 eV, as often high as low. MgO's was about 3 eV too low, and that of an oxide of Al and Ti 1.5 eV too high. So a change in the barrier for electrons between insulators was no better than predicting none. Where our DFT code holds a lanthanide's 4f shell in the core, it uses pslibrary's PAW files with an added f projector. That projector was set by agreement with VASP, so a repeat in VASP isn't wholly independent.", "caveats": ["The learned potential treated Tb as Y. DFT has Tb with its 4f shell in the core, so the edges leave out any 4f levels.", "By our own rule, a cell is partly crystallised if its cations' strongest Bragg peak is over half a perfect crystal's. Glassy ones have 0.15 to 0.4 of it, and some lie between.", "The hybrid's gaps of these glasses can miss those of real films by about 2 eV either way. Silica's is 9.9 eV against a measured 8.9 (Afanas'ev and Stesmans, 2000), and MgO's barriers on GaN are 2.3 eV for holes and 0.1 for electrons, against a measured 1.2 and 2.8 (Supardan and colleagues, 2019)."], "quench_ps": 14.1, "partly_crystallised": false, "strongest_bragg_peak_of_the_cations": 0.322, "barriers_ev": {"electrons": -0.709, "holes": 2.225}, "r2scan_gap_at_one_k_point_ev": 0.573, "largest_force_left_ev_angstrom": 0.116, "structure_from_learned_potential": {"lattice_angstrom": [[9.228, 5.328, 0.0], [-9.228, 5.328, 0.0], [0.0, 0.0, 49.16]], "sites_fractional": [["Si", 0.9979, 0.5023, 0.5568], ["Si", 0.1651, 0.8346, 0.5567], ["Si", 0.0059, 0.0077, 0.5587], ["Si", 0.1649, 0.3397, 0.559], ["Si", 0.3299, 0.6707, 0.5582], ["Si", 0.3368, 0.1744, 0.5582], ["Si", 0.5031, 0.5016, 0.5577], ["Si", 0.6626, 0.8333, 0.5582], ["Si", 0.4997, 0.0008, 0.5574], ["Si", 0.6719, 0.3337, 0.5589], ["Si", 0.8326, 0.6697, 0.5585], ["Si", 0.832, 0.166, 0.5588], ["C", 0.1649, 0.6685, 0.5442], ["C", 0.3327, 0.004, 0.5453], ["C", 0.1702, 0.1744, 0.5454], ["C", 0.3339, 0.5032, 0.5458], ["C", 0.4981, 0.8344, 0.5445], ["C", 0.5039, 0.3353, 0.5453], ["C", 0.6671, 0.6692, 0.545], ["C", 0.8338, 0.0004, 0.5458], ["C", 0.6672, 0.1664, 0.5449], ["C", 0.8327, 0.5034, 0.5448], ["C", 0.9996, 0.8369, 0.5452], ["C", 0.998, 0.3344, 0.5451], ["Si", 0.1664, 0.6669, 0.5061], ["Si", 0.3332, 0.001, 0.5065], ["Si", 0.1674, 0.1683, 0.5067], ["Si", 0.3333, 0.5004, 0.5069], ["Si", 0.4998, 0.8333, 0.5064], ["Si", 0.5007, 0.3335, 0.5067], ["Si", 0.6668, 0.6671, 0.5066], ["Si", 0.8333, 0.9999, 0.507], ["Si", 0.667, 0.1667, 0.5066], ["Si", 0.8328, 0.5005, 0.5065], ["Si", 0.9995, 0.8338, 0.5066], ["Si", 0.9995, 0.3331, 0.5066], ["C", 0.1667, 0.5, 0.4935], ["C", 0.3333, 0.8333, 0.4935], ["C", 0.1667, 1.0, 0.4935], ["C", 0.3333, 0.3333, 0.4935], ["C", 0.5, 0.6667, 0.4935], ["C", 0.5, 0.1667, 0.4935], ["C", 0.6667, 0.5, 0.4935], ["C", 0.8333, 0.8333, 0.4935], ["C", 0.6667, 1.0, 0.4935], ["C", 0.8333, 0.3333, 0.4935], ["C", 0.0, 0.6667, 0.4935], ["C", 0.0, 0.1667, 0.4935], ["Si", 0.1667, 0.5, 0.455], ["Si", 0.3333, 0.8333, 0.455], ["Si", 0.1667, 1.0, 0.455], ["Si", 0.3333, 0.3333, 0.455], ["Si", 0.5, 0.6667, 0.455], ["Si", 0.5, 0.1667, 0.455], ["Si", 0.6667, 0.5, 0.455], ["Si", 0.8333, 0.8333, 0.455], ["Si", 0.6667, 1.0, 0.455], ["Si", 0.8333, 0.3333, 0.455], ["Si", 0.0, 0.6667, 0.455], ["Si", 0.0, 0.1667, 0.455], ["C", 0.1667, 0.6667, 0.4422], ["C", 0.3333, 0.0, 0.4422], ["C", 0.1667, 0.1667, 0.4422], ["C", 0.3333, 0.5, 0.4422], ["C", 0.5, 0.8333, 0.4422], ["C", 0.5, 0.3333, 0.4422], ["C", 0.6667, 0.6667, 0.4422], ["C", 0.8333, 0.0, 0.4422], ["C", 0.6667, 0.1667, 0.4422], ["C", 0.8333, 0.5, 0.4422], ["C", 0.0, 0.8333, 0.4422], ["C", 0.0, 0.3333, 0.4422], ["Si", 0.1667, 0.6667, 0.4038], ["Si", 0.3333, 0.0, 0.4038], ["Si", 0.1667, 0.1667, 0.4038], ["Si", 0.3333, 0.5, 0.4038], ["Si", 0.5, 0.8333, 0.4038], ["Si", 0.5, 0.3333, 0.4038], ["Si", 0.6667, 0.6667, 0.4038], ["Si", 0.8333, 0.0, 0.4038], ["Si", 0.6667, 0.1667, 0.4038], ["Si", 0.8333, 0.5, 0.4038], ["Si", 0.0, 0.8333, 0.4038], ["Si", 0.0, 0.3333, 0.4038], ["C", 1.0, 0.5, 0.3911], ["C", 0.1667, 0.8333, 0.3911], ["C", 0.0, 0.0, 0.3911], ["C", 0.1667, 0.3333, 0.3911], ["C", 0.3333, 0.6667, 0.3911], ["C", 0.3333, 0.1667, 0.3911], ["C", 0.5, 0.5, 0.3911], ["C", 0.6667, 0.8333, 0.3911], ["C", 0.5, 1.0, 0.3911], ["C", 0.6667, 0.3333, 0.3911], ["C", 0.8333, 0.6667, 0.3911], ["C", 0.8333, 0.1667, 0.3911], ["Si", 1.0, 0.5, 0.3526], ["Si", 0.1667, 0.8333, 0.3526], ["Si", 0.0, 0.0, 0.3526], ["Si", 0.1667, 0.3333, 0.3526], ["Si", 0.3333, 0.6667, 0.3526], ["Si", 0.3333, 0.1667, 0.3526], ["Si", 0.5, 0.5, 0.3526], ["Si", 0.6667, 0.8333, 0.3526], ["Si", 0.5, 1.0, 0.3526], ["Si", 0.6667, 0.3333, 0.3526], ["Si", 0.8333, 0.6667, 0.3526], ["Si", 0.8333, 0.1667, 0.3526], ["C", 0.1667, 0.6667, 0.3398], ["C", 0.3333, 0.0, 0.3398], ["C", 0.1667, 0.1667, 0.3398], ["C", 0.3333, 0.5, 0.3398], ["C", 0.5, 0.8333, 0.3398], ["C", 0.5, 0.3333, 0.3398], ["C", 0.6667, 0.6667, 0.3398], ["C", 0.8333, 0.0, 0.3398], ["C", 0.6667, 0.1667, 0.3398], ["C", 0.8333, 0.5, 0.3398], ["C", 0.0, 0.8333, 0.3398], ["C", 0.0, 0.3333, 0.3398], ["H", 0.1667, 0.6667, 0.318], ["H", 0.3333, 0.0, 0.318], ["H", 0.1667, 0.1667, 0.318], ["H", 0.3333, 0.5, 0.318], ["H", 0.5, 0.8333, 0.318], ["H", 0.5, 0.3333, 0.318], ["H", 0.6667, 0.6667, 0.318], ["H", 0.8333, 0.0, 0.318], ["H", 0.6667, 0.1667, 0.318], ["H", 0.8333, 0.5, 0.318], ["H", 0.0, 0.8333, 0.318], ["H", 0.0, 0.3333, 0.318], ["Si", 0.999, 0.5029, 0.9988], ["Si", 0.1724, 0.8332, 0.9992], ["Si", 0.0022, 0.001, 0.9984], ["Si", 0.1649, 0.3307, 0.9987], ["Si", 0.3352, 0.6675, 0.9996], ["Si", 0.3344, 0.1674, 0.9977], ["Si", 0.4972, 0.5003, 0.999], ["Si", 0.6695, 0.8355, 0.9989], ["Si", 0.5016, 0.9969, 0.999], ["Si", 0.6615, 0.3368, 0.9993], ["Si", 0.8316, 0.6662, 0.0083], ["Si", 0.8337, 0.1681, 0.0075], ["C", 0.166, 0.6653, 0.0127], ["C", 0.3359, 0.0017, 0.0122], ["C", 0.167, 0.1655, 0.0121], ["C", 0.3309, 0.4982, 0.0125], ["C", 0.5031, 0.8333, 0.013], ["C", 0.497, 0.3337, 0.0127], ["C", 0.6652, 0.6673, 0.0133], ["C", 0.836, 0.0016, 0.0129], ["C", 0.6664, 0.1694, 0.0124], ["C", 0.8321, 0.4988, 0.0134], ["C", 0.0014, 0.8335, 0.0124], ["C", 0.0003, 0.3364, 0.0128], ["Si", 0.1671, 0.6667, 0.0508], ["Si", 0.3339, 0.0002, 0.0505], ["Si", 0.1677, 0.1669, 0.0504], ["Si", 0.3328, 0.4991, 0.0507], ["Si", 0.5, 0.8331, 0.0509], ["Si", 0.4983, 0.3329, 0.0508], ["Si", 0.6648, 0.6663, 0.0519], ["Si", 0.8339, 1.0, 0.0517], ["Si", 0.6653, 0.1668, 0.0516], ["Si", 0.8332, 0.4993, 0.052], ["Si", 0.0017, 0.8345, 0.0517], ["Si", 0.0014, 0.3349, 0.0517], ["C", 0.1667, 0.5, 0.0639], ["C", 0.3333, 0.8333, 0.0639], ["C", 0.1667, 1.0, 0.0639], ["C", 0.3333, 0.3333, 0.0639], ["C", 0.5, 0.6667, 0.0639], ["C", 0.5, 0.1667, 0.0639], ["C", 0.6667, 0.5, 0.0639], ["C", 0.8333, 0.8333, 0.0639], ["C", 0.6667, 1.0, 0.0639], ["C", 0.8333, 0.3333, 0.0639], ["C", 0.0, 0.6667, 0.0639], ["C", 0.0, 0.1667, 0.0639], ["Si", 0.1667, 0.5, 0.1024], ["Si", 0.3333, 0.8333, 0.1024], ["Si", 0.1667, 1.0, 0.1024], ["Si", 0.3333, 0.3333, 0.1024], ["Si", 0.5, 0.6667, 0.1024], ["Si", 0.5, 0.1667, 0.1024], ["Si", 0.6667, 0.5, 0.1024], ["Si", 0.8333, 0.8333, 0.1024], ["Si", 0.6667, 1.0, 0.1024], ["Si", 0.8333, 0.3333, 0.1024], ["Si", 0.0, 0.6667, 0.1024], ["Si", 0.0, 0.1667, 0.1024], ["C", 0.1667, 0.6667, 0.1153], ["C", 0.3333, 0.0, 0.1153], ["C", 0.1667, 0.1667, 0.1153], ["C", 0.3333, 0.5, 0.1153], ["C", 0.5, 0.8333, 0.1153], ["C", 0.5, 0.3333, 0.1153], ["C", 0.6667, 0.6667, 0.1153], ["C", 0.8333, 0.0, 0.1153], ["C", 0.6667, 0.1667, 0.1153], ["C", 0.8333, 0.5, 0.1153], ["C", 0.0, 0.8333, 0.1153], ["C", 0.0, 0.3333, 0.1153], ["Si", 0.1667, 0.6667, 0.1537], ["Si", 0.3333, 0.0, 0.1537], ["Si", 0.1667, 0.1667, 0.1537], ["Si", 0.3333, 0.5, 0.1537], ["Si", 0.5, 0.8333, 0.1537], ["Si", 0.5, 0.3333, 0.1537], ["Si", 0.6667, 0.6667, 0.1537], ["Si", 0.8333, 0.0, 0.1537], ["Si", 0.6667, 0.1667, 0.1537], ["Si", 0.8333, 0.5, 0.1537], ["Si", 0.0, 0.8333, 0.1537], ["Si", 0.0, 0.3333, 0.1537], ["C", 1.0, 0.5, 0.1664], ["C", 0.1667, 0.8333, 0.1664], ["C", 0.0, 0.0, 0.1664], ["C", 0.1667, 0.3333, 0.1664], ["C", 0.3333, 0.6667, 0.1664], ["C", 0.3333, 0.1667, 0.1664], ["C", 0.5, 0.5, 0.1664], ["C", 0.6667, 0.8333, 0.1664], ["C", 0.5, 1.0, 0.1664], ["C", 0.6667, 0.3333, 0.1664], ["C", 0.8333, 0.6667, 0.1664], ["C", 0.8333, 0.1667, 0.1664], ["Si", 1.0, 0.5, 0.2049], ["Si", 0.1667, 0.8333, 0.2049], ["Si", 0.0, 0.0, 0.2049], ["Si", 0.1667, 0.3333, 0.2049], ["Si", 0.3333, 0.6667, 0.2049], ["Si", 0.3333, 0.1667, 0.2049], ["Si", 0.5, 0.5, 0.2049], ["Si", 0.6667, 0.8333, 0.2049], ["Si", 0.5, 1.0, 0.2049], ["Si", 0.6667, 0.3333, 0.2049], ["Si", 0.8333, 0.6667, 0.2049], ["Si", 0.8333, 0.1667, 0.2049], ["C", 0.1667, 0.6667, 0.2177], ["C", 0.3333, 0.0, 0.2177], ["C", 0.1667, 0.1667, 0.2177], ["C", 0.3333, 0.5, 0.2177], ["C", 0.5, 0.8333, 0.2177], ["C", 0.5, 0.3333, 0.2177], ["C", 0.6667, 0.6667, 0.2177], ["C", 0.8333, 0.0, 0.2177], ["C", 0.6667, 0.1667, 0.2177], ["C", 0.8333, 0.5, 0.2177], ["C", 0.0, 0.8333, 0.2177], ["C", 0.0, 0.3333, 0.2177], ["H", 0.1667, 0.6667, 0.2395], ["H", 0.3333, 0.0, 0.2395], ["H", 0.1667, 0.1667, 0.2395], ["H", 0.3333, 0.5, 0.2395], ["H", 0.5, 0.8333, 0.2395], ["H", 0.5, 0.3333, 0.2395], ["H", 0.6667, 0.6667, 0.2395], ["H", 0.8333, 0.0, 0.2395], ["H", 0.6667, 0.1667, 0.2395], ["H", 0.8333, 0.5, 0.2395], ["H", 0.0, 0.8333, 0.2395], ["H", 0.0, 0.3333, 0.2395], ["O", 0.5926, 0.7872, 0.6474], ["Tb", 0.9618, 0.3401, 0.6204], ["O", 0.1471, 0.9259, 0.9139], ["O", 0.7051, 0.4746, 0.7], ["O", 0.8371, 0.5766, 0.8265], ["O", 0.1896, 0.2524, 0.8361], ["Sr", 0.172, 0.5095, 0.9363], ["Sr", 0.5048, 0.4015, 0.7324], ["O", 0.9953, 0.5057, 0.5901], ["O", 0.5053, 0.9003, 0.7629], ["Sr", 0.872, 0.6864, 0.7391], ["Tb", 0.3552, 0.1754, 0.8344], ["O", 0.3238, 0.4097, 0.9121], ["O", 0.3212, 0.6749, 0.5912], ["Tb", 0.9217, 0.5128, 0.6806], ["O", 0.1542, 0.3452, 0.5927], ["O", 0.0586, 0.7326, 0.7045], ["Sr", 0.1479, 0.1518, 0.9324], ["O", 0.3969, 0.1283, 0.7313], ["Tb", 0.4554, 0.6314, 0.6154], ["O", 0.7307, 0.5415, 0.9182], ["O", 0.3433, 0.184, 0.5927], ["Sr", 0.0598, 0.641, 0.8045], ["Sr", 0.9243, 0.132, 0.816], ["Sr", 0.1959, 0.0882, 0.766], ["Sr", 0.7995, 0.3524, 0.9309], ["O", 0.0742, 0.5558, 0.6462], ["Tb", 0.5627, 0.1386, 0.7568], ["Sr", 0.8421, 0.8695, 0.6202], ["Sr", 0.7788, 0.5032, 0.8716], ["O", 0.514, 0.9989, 0.9668], ["Sr", 0.9003, 0.1707, 0.6875], ["O", 0.3287, 0.9782, 0.8498], ["O", 0.8316, 0.1632, 0.5921], ["O", 0.982, 0.496, 0.9663], ["O", 0.0832, 0.8289, 0.7681], ["O", 0.565, 0.3024, 0.8518], ["O", 0.9665, 0.3668, 0.8039], ["Tb", 0.5126, 0.3843, 0.933], ["O", 0.1538, 0.9952, 0.6427], ["Sr", 0.5883, 0.2039, 0.6884], ["O", 0.6792, 0.0676, 0.8322], ["O", 0.886, 0.6985, 0.6541], ["Sr", 0.7223, 0.3046, 0.8141], ["Tb", 0.3283, 0.0041, 0.6155], ["Sr", 0.9507, 0.7624, 0.9415], ["Sr", 0.1929, 0.7733, 0.8783], ["O", 0.9973, 0.9864, 0.9662], ["O", 0.8032, 0.2925, 0.6586], ["O", 0.0142, 0.4843, 0.8961], ["Tb", 0.4431, 0.656, 0.7531], ["O", 0.9995, 0.1824, 0.6446], ["Tb", 0.1835, 0.2086, 0.6219], ["O", 0.8378, 0.676, 0.5922], ["O", 0.694, 0.3852, 0.7664], ["Sr", 0.5708, 0.3735, 0.6244], ["O", 0.5052, 0.5154, 0.9666], ["O", 0.035, 0.4175, 0.7036], ["O", 0.6862, 0.3307, 0.5915], ["O", 0.339, 0.6721, 0.9672], ["O", 0.6479, 0.8247, 0.5915], ["O", 0.2171, 0.6046, 0.7659], ["O", 0.0263, 0.0247, 0.5916], ["O", 0.3384, 0.1724, 0.9643], ["Sr", 0.6465, 0.5486, 0.7958], ["O", 0.4868, 0.1138, 0.6461], ["O", 0.4408, 0.5852, 0.7124], ["O", 0.4087, 0.4571, 0.7742], ["Sr", 0.7748, 0.9633, 0.7452], ["O", 0.9921, 0.1365, 0.7689], ["Sr", 0.6477, 0.0309, 0.6257], ["Sr", 0.5513, 0.0769, 0.8752], ["O", 0.4269, 0.1289, 0.7954], ["O", 0.1729, 0.8335, 0.9667], ["Sr", 0.2465, 0.8095, 0.7387], ["Sr", 0.2547, 0.5199, 0.6767], ["Tb", 0.358, 0.9857, 0.9361], ["O", 0.3594, 0.4252, 0.6437], ["O", 0.512, 0.5015, 0.5909], ["Sr", 0.5214, 0.7405, 0.9343], ["O", 0.5334, 0.1979, 0.9162], ["O", 0.2563, 0.6423, 0.837], ["O", 0.6919, 0.8379, 0.9672], ["O", 0.8762, 0.9029, 0.7033], ["Sr", 0.4401, 0.8974, 0.8138], ["Sr", 0.2237, 0.4483, 0.8029], ["Sr", 0.2022, 0.4398, 0.8696], ["O", 0.4016, 0.8501, 0.9074], ["Sr", 0.9717, 0.3573, 0.7515], ["O", 0.7301, 0.1549, 0.7271], ["Sr", 0.6562, 0.6781, 0.6821], ["Tb", 0.0357, 0.8817, 0.6785], ["O", 0.6599, 0.3508, 0.9672], ["Tb", 0.0066, 0.6707, 0.6166], ["O", 0.6794, 0.7143, 0.76], ["O", 0.163, 0.8297, 0.5904], ["O", 0.1414, 0.3194, 0.9664], ["O", 0.491, 0.9957, 0.5905]]}, "structure_after_r2scan": {"lattice_angstrom": [[9.228, 5.328, 0.0], [-9.228, 5.328, 0.0], [0.0, 0.0, 49.16]], "sites_fractional": [["Si", 0.9986, 0.5009, 0.5567], ["Si", 0.1631, 0.829, 0.5558], ["Si", 0.0086, 0.0072, 0.5586], ["Si", 0.1649, 0.3386, 0.5573], ["Si", 0.331, 0.6685, 0.5577], ["Si", 0.3375, 0.1717, 0.5569], ["Si", 0.5017, 0.4986, 0.5575], ["Si", 0.6643, 0.8321, 0.5576], ["Si", 0.4972, 0.9976, 0.5567], ["Si", 0.6723, 0.3315, 0.5585], ["Si", 0.8326, 0.6676, 0.5583], ["Si", 0.831, 0.1621, 0.5581], ["C", 0.1656, 0.665, 0.5437], ["C", 0.3309, 0.0005, 0.5447], ["C", 0.1709, 0.1733, 0.545], ["C", 0.3342, 0.5016, 0.5452], ["C", 0.499, 0.8329, 0.5444], ["C", 0.5047, 0.334, 0.5449], ["C", 0.6665, 0.6666, 0.545], ["C", 0.8356, 0.9986, 0.5457], ["C", 0.6662, 0.1635, 0.5447], ["C", 0.8333, 0.5018, 0.5448], ["C", 0.9991, 0.8354, 0.545], ["C", 0.9966, 0.3322, 0.5449], ["Si", 0.1665, 0.666, 0.5059], ["Si", 0.3329, 0.0003, 0.5062], ["Si", 0.1674, 0.1679, 0.5064], ["Si", 0.3335, 0.5003, 0.5066], ["Si", 0.4999, 0.833, 0.5063], ["Si", 0.5012, 0.3335, 0.5065], ["Si", 0.6668, 0.6666, 0.5066], ["Si", 0.8337, 0.9995, 0.5068], ["Si", 0.6668, 0.166, 0.5065], ["Si", 0.833, 0.5004, 0.5065], ["Si", 0.9991, 0.8336, 0.5066], ["Si", 0.999, 0.3328, 0.5064], ["C", 0.1667, 0.5, 0.4935], ["C", 0.3333, 0.8333, 0.4935], ["C", 0.1667, 1.0, 0.4935], ["C", 0.3333, 0.3333, 0.4935], ["C", 0.5, 0.6667, 0.4935], ["C", 0.5, 0.1667, 0.4935], ["C", 0.6667, 0.5, 0.4935], ["C", 0.8333, 0.8333, 0.4935], ["C", 0.6667, 1.0, 0.4935], ["C", 0.8333, 0.3333, 0.4935], ["C", 0.0, 0.6667, 0.4935], ["C", 0.0, 0.1667, 0.4935], ["Si", 0.1667, 0.5, 0.455], ["Si", 0.3333, 0.8333, 0.455], ["Si", 0.1667, 1.0, 0.455], ["Si", 0.3333, 0.3333, 0.455], ["Si", 0.5, 0.6667, 0.455], ["Si", 0.5, 0.1667, 0.455], ["Si", 0.6667, 0.5, 0.455], ["Si", 0.8333, 0.8333, 0.455], ["Si", 0.6667, 1.0, 0.455], ["Si", 0.8333, 0.3333, 0.455], ["Si", 0.0, 0.6667, 0.455], ["Si", 0.0, 0.1667, 0.455], ["C", 0.1667, 0.6667, 0.4422], ["C", 0.3333, 0.0, 0.4422], ["C", 0.1667, 0.1667, 0.4422], ["C", 0.3333, 0.5, 0.4422], ["C", 0.5, 0.8333, 0.4422], ["C", 0.5, 0.3333, 0.4422], ["C", 0.6667, 0.6667, 0.4422], ["C", 0.8333, 0.0, 0.4422], ["C", 0.6667, 0.1667, 0.4422], ["C", 0.8333, 0.5, 0.4422], ["C", 0.0, 0.8333, 0.4422], ["C", 0.0, 0.3333, 0.4422], ["Si", 0.1667, 0.6667, 0.4038], ["Si", 0.3333, 0.0, 0.4038], ["Si", 0.1667, 0.1667, 0.4038], ["Si", 0.3333, 0.5, 0.4038], ["Si", 0.5, 0.8333, 0.4038], ["Si", 0.5, 0.3333, 0.4038], ["Si", 0.6667, 0.6667, 0.4038], ["Si", 0.8333, 0.0, 0.4038], ["Si", 0.6667, 0.1667, 0.4038], ["Si", 0.8333, 0.5, 0.4038], ["Si", 0.0, 0.8333, 0.4038], ["Si", 0.0, 0.3333, 0.4038], ["C", 1.0, 0.5, 0.3911], ["C", 0.1667, 0.8333, 0.3911], ["C", 0.0, 0.0, 0.3911], ["C", 0.1667, 0.3333, 0.3911], ["C", 0.3333, 0.6667, 0.3911], ["C", 0.3333, 0.1667, 0.3911], ["C", 0.5, 0.5, 0.3911], ["C", 0.6667, 0.8333, 0.3911], ["C", 0.5, 1.0, 0.3911], ["C", 0.6667, 0.3333, 0.3911], ["C", 0.8333, 0.6667, 0.3911], ["C", 0.8333, 0.1667, 0.3911], ["Si", 1.0, 0.5, 0.3526], ["Si", 0.1667, 0.8333, 0.3526], ["Si", 0.0, 0.0, 0.3526], ["Si", 0.1667, 0.3333, 0.3526], ["Si", 0.3333, 0.6667, 0.3526], ["Si", 0.3333, 0.1667, 0.3526], ["Si", 0.5, 0.5, 0.3526], ["Si", 0.6667, 0.8333, 0.3526], ["Si", 0.5, 1.0, 0.3526], ["Si", 0.6667, 0.3333, 0.3526], ["Si", 0.8333, 0.6667, 0.3526], ["Si", 0.8333, 0.1667, 0.3526], ["C", 0.1667, 0.6667, 0.3398], ["C", 0.3333, 0.0, 0.3398], ["C", 0.1667, 0.1667, 0.3398], ["C", 0.3333, 0.5, 0.3398], ["C", 0.5, 0.8333, 0.3398], ["C", 0.5, 0.3333, 0.3398], ["C", 0.6667, 0.6667, 0.3398], ["C", 0.8333, 0.0, 0.3398], ["C", 0.6667, 0.1667, 0.3398], ["C", 0.8333, 0.5, 0.3398], ["C", 0.0, 0.8333, 0.3398], ["C", 0.0, 0.3333, 0.3398], ["H", 0.1667, 0.6667, 0.318], ["H", 0.3333, 0.0, 0.318], ["H", 0.1667, 0.1667, 0.318], ["H", 0.3333, 0.5, 0.318], ["H", 0.5, 0.8333, 0.318], ["H", 0.5, 0.3333, 0.318], ["H", 0.6667, 0.6667, 0.318], ["H", 0.8333, 0.0, 0.318], ["H", 0.6667, 0.1667, 0.318], ["H", 0.8333, 0.5, 0.318], ["H", 0.0, 0.8333, 0.318], ["H", 0.0, 0.3333, 0.318], ["Si", 0.9986, 0.5019, 0.9987], ["Si", 0.1713, 0.8317, 0.9992], ["Si", 0.0004, 0.9992, 0.9982], ["Si", 0.1633, 0.3286, 0.9985], ["Si", 0.3342, 0.6668, 0.9993], ["Si", 0.3342, 0.1658, 0.9975], ["Si", 0.497, 0.4997, 0.9987], ["Si", 0.6692, 0.8348, 0.9985], ["Si", 0.5027, 0.9969, 0.9988], ["Si", 0.6613, 0.3359, 0.9993], ["Si", 0.8309, 0.6655, 0.0085], ["Si", 0.8334, 0.1673, 0.0072], ["C", 0.1658, 0.6646, 0.0125], ["C", 0.3358, 0.0006, 0.0118], ["C", 0.1667, 0.1641, 0.0116], ["C", 0.3303, 0.4974, 0.012], ["C", 0.5024, 0.8324, 0.0126], ["C", 0.4965, 0.333, 0.0124], ["C", 0.6644, 0.6665, 0.0131], ["C", 0.8351, 0.0005, 0.0126], ["C", 0.6663, 0.169, 0.0123], ["C", 0.8318, 0.4983, 0.0131], ["C", 0.001, 0.8328, 0.0124], ["C", 0.0001, 0.3355, 0.0126], ["Si", 0.167, 0.6664, 0.0507], ["Si", 0.3339, 0.9999, 0.0503], ["Si", 0.1675, 0.1666, 0.0503], ["Si", 0.3326, 0.4987, 0.0504], ["Si", 0.5, 0.8329, 0.0506], ["Si", 0.4981, 0.3328, 0.0506], ["Si", 0.6646, 0.6661, 0.0518], ["Si", 0.8336, 0.9999, 0.0516], ["Si", 0.6654, 0.1666, 0.0516], ["Si", 0.8331, 0.4993, 0.052], ["Si", 0.0014, 0.834, 0.0517], ["Si", 0.0013, 0.3346, 0.0516], ["C", 0.1667, 0.5, 0.0639], ["C", 0.3333, 0.8333, 0.0639], ["C", 0.1667, 1.0, 0.0639], ["C", 0.3333, 0.3333, 0.0639], ["C", 0.5, 0.6667, 0.0639], ["C", 0.5, 0.1667, 0.0639], ["C", 0.6667, 0.5, 0.0639], ["C", 0.8333, 0.8333, 0.0639], ["C", 0.6667, 1.0, 0.0639], ["C", 0.8333, 0.3333, 0.0639], ["C", 0.0, 0.6667, 0.0639], ["C", 0.0, 0.1667, 0.0639], ["Si", 0.1667, 0.5, 0.1024], ["Si", 0.3333, 0.8333, 0.1024], ["Si", 0.1667, 1.0, 0.1024], ["Si", 0.3333, 0.3333, 0.1024], ["Si", 0.5, 0.6667, 0.1024], ["Si", 0.5, 0.1667, 0.1024], ["Si", 0.6667, 0.5, 0.1024], ["Si", 0.8333, 0.8333, 0.1024], ["Si", 0.6667, 1.0, 0.1024], ["Si", 0.8333, 0.3333, 0.1024], ["Si", 0.0, 0.6667, 0.1024], ["Si", 0.0, 0.1667, 0.1024], ["C", 0.1667, 0.6667, 0.1153], ["C", 0.3333, 0.0, 0.1153], ["C", 0.1667, 0.1667, 0.1153], ["C", 0.3333, 0.5, 0.1153], ["C", 0.5, 0.8333, 0.1153], ["C", 0.5, 0.3333, 0.1153], ["C", 0.6667, 0.6667, 0.1153], ["C", 0.8333, 0.0, 0.1153], ["C", 0.6667, 0.1667, 0.1153], ["C", 0.8333, 0.5, 0.1153], ["C", 0.0, 0.8333, 0.1153], ["C", 0.0, 0.3333, 0.1153], ["Si", 0.1667, 0.6667, 0.1537], ["Si", 0.3333, 0.0, 0.1537], ["Si", 0.1667, 0.1667, 0.1537], ["Si", 0.3333, 0.5, 0.1537], ["Si", 0.5, 0.8333, 0.1537], ["Si", 0.5, 0.3333, 0.1537], ["Si", 0.6667, 0.6667, 0.1537], ["Si", 0.8333, 0.0, 0.1537], ["Si", 0.6667, 0.1667, 0.1537], ["Si", 0.8333, 0.5, 0.1537], ["Si", 0.0, 0.8333, 0.1537], ["Si", 0.0, 0.3333, 0.1537], ["C", 1.0, 0.5, 0.1664], ["C", 0.1667, 0.8333, 0.1664], ["C", 0.0, 0.0, 0.1664], ["C", 0.1667, 0.3333, 0.1664], ["C", 0.3333, 0.6667, 0.1664], ["C", 0.3333, 0.1667, 0.1664], ["C", 0.5, 0.5, 0.1664], ["C", 0.6667, 0.8333, 0.1664], ["C", 0.5, 1.0, 0.1664], ["C", 0.6667, 0.3333, 0.1664], ["C", 0.8333, 0.6667, 0.1664], ["C", 0.8333, 0.1667, 0.1664], ["Si", 1.0, 0.5, 0.2049], ["Si", 0.1667, 0.8333, 0.2049], ["Si", 0.0, 0.0, 0.2049], ["Si", 0.1667, 0.3333, 0.2049], ["Si", 0.3333, 0.6667, 0.2049], ["Si", 0.3333, 0.1667, 0.2049], ["Si", 0.5, 0.5, 0.2049], ["Si", 0.6667, 0.8333, 0.2049], ["Si", 0.5, 1.0, 0.2049], ["Si", 0.6667, 0.3333, 0.2049], ["Si", 0.8333, 0.6667, 0.2049], ["Si", 0.8333, 0.1667, 0.2049], ["C", 0.1667, 0.6667, 0.2177], ["C", 0.3333, 0.0, 0.2177], ["C", 0.1667, 0.1667, 0.2177], ["C", 0.3333, 0.5, 0.2177], ["C", 0.5, 0.8333, 0.2177], ["C", 0.5, 0.3333, 0.2177], ["C", 0.6667, 0.6667, 0.2177], ["C", 0.8333, 0.0, 0.2177], ["C", 0.6667, 0.1667, 0.2177], ["C", 0.8333, 0.5, 0.2177], ["C", 0.0, 0.8333, 0.2177], ["C", 0.0, 0.3333, 0.2177], ["H", 0.1667, 0.6667, 0.2395], ["H", 0.3333, 0.0, 0.2395], ["H", 0.1667, 0.1667, 0.2395], ["H", 0.3333, 0.5, 0.2395], ["H", 0.5, 0.8333, 0.2395], ["H", 0.5, 0.3333, 0.2395], ["H", 0.6667, 0.6667, 0.2395], ["H", 0.8333, 0.0, 0.2395], ["H", 0.6667, 0.1667, 0.2395], ["H", 0.8333, 0.5, 0.2395], ["H", 0.0, 0.8333, 0.2395], ["H", 0.0, 0.3333, 0.2395], ["O", 0.6167, 0.8057, 0.6477], ["Tb", 0.9629, 0.3329, 0.6192], ["O", 0.1395, 0.9112, 0.9135], ["O", 0.6753, 0.4213, 0.7012], ["O", 0.8163, 0.5259, 0.827], ["O", 0.1591, 0.2022, 0.8367], ["Sr", 0.1702, 0.5017, 0.9367], ["Sr", 0.476, 0.3505, 0.7333], ["O", 0.9978, 0.5029, 0.5901], ["O", 0.4763, 0.8444, 0.7629], ["Sr", 0.8343, 0.598, 0.7412], ["Tb", 0.3246, 0.1248, 0.8334], ["O", 0.3228, 0.398, 0.9119], ["O", 0.3261, 0.6705, 0.5908], ["Tb", 0.8923, 0.4622, 0.6804], ["O", 0.1539, 0.347, 0.5913], ["O", 0.023, 0.6729, 0.706], ["Sr", 0.1483, 0.1447, 0.9332], ["O", 0.3724, 0.0754, 0.7303], ["Tb", 0.4707, 0.6439, 0.6155], ["O", 0.7283, 0.5297, 0.9171], ["O", 0.3454, 0.1806, 0.5912], ["Sr", 0.0391, 0.585, 0.8051], ["Sr", 0.8998, 0.0804, 0.8168], ["Sr", 0.1629, 0.0155, 0.7659], ["Sr", 0.7974, 0.3357, 0.9325], ["O", 0.0573, 0.5309, 0.6476], ["Tb", 0.535, 0.0825, 0.7565], ["Sr", 0.8511, 0.8718, 0.6197], ["Sr", 0.7463, 0.4521, 0.8721], ["O", 0.5193, 0.0023, 0.9664], ["Sr", 0.8701, 0.1166, 0.6841], ["O", 0.3046, 0.9304, 0.8498], ["O", 0.8306, 0.1539, 0.5916], ["O", 0.9817, 0.4944, 0.9659], ["O", 0.0538, 0.7585, 0.7684], ["O", 0.5374, 0.2598, 0.8486], ["O", 0.9391, 0.3117, 0.8028], ["Tb", 0.5116, 0.3731, 0.9337], ["O", 0.1093, 0.8941, 0.6409], ["Sr", 0.5612, 0.1597, 0.6881], ["O", 0.654, 0.0211, 0.832], ["O", 0.8427, 0.6405, 0.6555], ["Sr", 0.6999, 0.2574, 0.8135], ["Tb", 0.3111, 0.9926, 0.614], ["Sr", 0.9435, 0.7535, 0.9428], ["Sr", 0.1678, 0.7453, 0.8814], ["O", 0.9938, 0.9813, 0.9659], ["O", 0.783, 0.2497, 0.6559], ["O", 0.005, 0.4536, 0.896], ["Tb", 0.4196, 0.6051, 0.7537], ["O", 0.0479, 0.2161, 0.6476], ["Tb", 0.2124, 0.2373, 0.6188], ["O", 0.837, 0.6732, 0.5921], ["O", 0.6652, 0.3355, 0.7667], ["Sr", 0.5849, 0.3778, 0.6248], ["O", 0.505, 0.514, 0.9661], ["O", 0.9971, 0.358, 0.7034], ["O", 0.6877, 0.3253, 0.5911], ["O", 0.3365, 0.6715, 0.9667], ["O", 0.654, 0.8258, 0.591], ["O", 0.1867, 0.5397, 0.7645], ["O", 0.0377, 0.0315, 0.5917], ["O", 0.3394, 0.1682, 0.9638], ["Sr", 0.6228, 0.5021, 0.7972], ["O", 0.4654, 0.1188, 0.6451], ["O", 0.4102, 0.5351, 0.7126], ["O", 0.3892, 0.4098, 0.7757], ["Sr", 0.7555, 0.9087, 0.7441], ["O", 0.9704, 0.0791, 0.7694], ["Sr", 0.6389, 0.0323, 0.6238], ["Sr", 0.53, 0.04, 0.875], ["O", 0.3868, 0.0663, 0.7943], ["O", 0.17, 0.8306, 0.9665], ["Sr", 0.2152, 0.743, 0.7382], ["Sr", 0.2161, 0.4534, 0.6762], ["Tb", 0.3541, 0.9733, 0.9367], ["O", 0.3864, 0.4405, 0.6439], ["O", 0.5021, 0.4936, 0.5908], ["Sr", 0.5178, 0.7215, 0.9351], ["O", 0.5344, 0.187, 0.9143], ["O", 0.2421, 0.5928, 0.8346], ["O", 0.6911, 0.8359, 0.9665], ["O", 0.8526, 0.8721, 0.7008], ["Sr", 0.4132, 0.8464, 0.8145], ["Sr", 0.1969, 0.3905, 0.8027], ["Sr", 0.1882, 0.4074, 0.87], ["O", 0.3873, 0.8289, 0.9076], ["Sr", 0.9494, 0.2963, 0.7509], ["O", 0.7039, 0.0991, 0.7272], ["Sr", 0.6218, 0.6362, 0.6802], ["Tb", 0.0014, 0.8211, 0.6797], ["O", 0.6581, 0.3472, 0.967], ["Tb", 0.0032, 0.6661, 0.6184], ["O", 0.6568, 0.6567, 0.7587], ["O", 0.1553, 0.815, 0.5888], ["O", 0.138, 0.3135, 0.966], ["O", 0.4803, 0.9888, 0.5897]]}, "definitions": "The barrier for holes is the channel's valence edge less the insulator's, and that for electrons is the insulator's conduction edge less the channel's. By our own rule, the glass's valence edge passes over one filled level for every 20 anions, which in oxides usually puts it 0.2 to 0.7 eV under the highest, and with nitrogen can put it further. Its conduction edge passes over up to as many empty levels that are spread over fewer than ten atoms.", "run_times": ["r²SCAN and HSE06 on the channel's crystal in our DFT code (8 atoms): 8 s on 16 vCPUs (Intel Xeon).", "melt, quench and vibrations of the glass with PET-MAD, 6 runs (99 atoms): 1,376 to 3,976 s each on 4 vCPUs (AMD EPYC).", "r²SCAN relaxation of the glass in our DFT code, 6 runs (99 atoms): 229 to 599 s each on 16 vCPUs (Intel Xeon).", "levels of the glass in our DFT code, once with HSE06 and twice with dielectric-dependent PBE0, 6 runs (99 atoms): 344 to 666 s each on 16 vCPUs (Intel Xeon).", "melt and quench of the insulator on the channel with PET-MAD, 10 runs (266 atoms): 1,150 to 1,817 s each on 16 vCPUs (AMD EPYC).", "r²SCAN relaxation of the stack in our DFT code, 10 runs (362 atoms): 271 to 878 s each on 16 vCPUs (Intel Xeon)."]}